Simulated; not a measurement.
{"formula": "Ca2Ti3O8", "space_group": "C2/m", "property": "point defect", "of": {"defect": "Er on Ca's site"}, "method": {"name": "HSE06 supercell at one k-point, with the atoms held where r²SCAN left them after a search in PBEsol, and corrected for its size, with the 4f electrons of Er held in the core, as many as Er³⁺ has", "program": "VASP 6.6.1, with our DFT code for the band gap and the permittivities, and pydefect 0.10.1 for the correction", "known_error": "This sort of defect wasn't checked systematically, but donors' levels deeper than 0.1 eV were 0.3 eV from measured ones on average, and anion vacancies' 0.5 eV; any level at which the 4f shell of Er gains or loses an electron is missing, and so is any charge that needs one."}, "notes": ["Charges from +1 to −1 were calculated, in a supercell of 78 atoms whose images lie 10.1 Å apart. There, at one mean-value k-point, away from Γ, VASP relaxed ten defect structures with PBEsol, and then, with r²SCAN, the best at each charge that the defect held. A relaxation stops, often at its first step in the second functional, once it is predicted to gain under 4 meV more in the first or 8 meV in the second, and that gain is counted. One that runs out of steps may have up to 50 meV left. The size correction (after Kumagai and Oba) uses a static permittivity of 11 to 65 by axis.", "Only the nearest neighbours are listed, so longer bonds may be left out.", "In such a compound of Ti, HSE06's gap may be too wide as well as too narrow, and the levels' depths err with it.", "The remaining notes are on the crystal's structure and ground state.", "In a wide-gap oxide of Ti, V, Nb, Ta, Mo or W, the gap in r²SCAN is typically 0 to 15% below the measured edge of absorption, by our tests."], "caution": "Some of these results are doubtful; see the notes after them.", "values": {"host_band_gap_eV": 4.42, "stable_charges": null, "transition_levels": [{"charges": "+1/0", "above_valence_band_eV": null, "below_conduction_band_eV": null}]}, "structure": {"cell": {"a": 11.134, "b": 6.07, "c": 5.05, "beta": 110.51}, "sites": [["Ca", "4i", 0.2747, 0, 0.8382], ["Ti", "2a", 0, 0, 0], ["Ti", "4h", 0, 0.2662, 0.5], ["O", "4i", 0.0994, 0, 0.4054], ["O", "4i", 0.3965, 0, 0.548], ["O", "8j", 0.1037, 0.2201, 0.8933]], "relaxed_in": "r²SCAN", "starting_structure": "a calculated one from the Materials Project"}, "ground_state": {"method": "r²SCAN", "program": "our DFT code", "energy_above_hull_meV_per_atom": 9, "magnetic_order": "none"}, "notes_on_the_results": {"notes": ["VASP then ran HSE06 on two of the defect's structures and on the perfect cell, with the atoms held. Those are the states that were stable in r²SCAN or might become so, and the hybrid hasn't tested any other charge. The valence-band top is the perfect cell's highest level, moved by r²SCAN's step from its k-point to the true top, and the gap of 4.4 eV is HSE06's by our DFT code.", "The study in r²SCAN has these doubts. An electron traps itself beside it by 0.61 eV, and in the perfect crystal by 0.53 eV, so the defect hardly binds it, and the energy and levels at a charge of 0 aren't counted. The hybrid ran only on its structures, so a level beside a charge of 0 isn't settled here either.", "As the Fermi level rises through the gap, the defect's charge seems to go from +1 to 0. (+1/0) isn't settled, and came out 4.04 eV above the valence-band top and 0.38 eV below the conduction-band bottom. No negative state was found to be stable in the gap (but no starting structure put a second electron into the first one's distortion).", "Counting from the valence-band top, the study from r²SCAN's energies, in the same gap, has (+1/0) at 3.81 eV. That study's energy at a charge of 0 isn't plain r²SCAN's, whose self-interaction tends to spread a carrier. The trapped electron's energy is taken from its orbital, as calculated in the same structure without that carrier. Not all of that study's levels are settled.", "At a charge of +1, it has 6 O at 2.21 to 2.31 Å, where Ca had 6 O at 2.30 to 2.42 Å. At a charge of 0, with one unpaired electron and 64% of the atoms' spin on one Ti, it has 6 O at 2.21 to 2.31 Å, where Ca had 6 O at 2.30 to 2.42 Å.", "With self-interaction taken out, the study in r²SCAN traps an electron 0.61 eV from the conduction-band bottom, at a charge of 0. Methods can differ by half an eV or more on such a carrier, even on one structure.", "The 4f electrons of Er are held in the core, so any band edge, level or trapping that they would bring is left out. At a charge of −1 the extra electrons spread widely from each of the search's usual starting structures that settled in PBEsol, whose conduction band lies too low. So four distorted starting structures were relaxed again at a k-point where that band lies 0.12 eV higher. None gave a settled structure with those electrons localised in the gap. A DX centre isn't ruled out."]}, "run_times": {"this_property": ["Our DFT code, r²SCAN single point (13 atoms, 60 k-points): 7 s on 4 vCPUs (Intel Xeon 6975P-C).", "Our DFT code, HSE06 single point with band energies (13 atoms, 32 k-points, bands at 7 k-points): 51 s on 16 vCPUs (AMD EPYC).", "Our DFT code, r²SCAN single point with band energies (13 atoms, 135 k-points, bands at 4 k-points): 11 s on 4 vCPUs (AMD EPYC).", "Our DFT code, r²SCAN DFPT Γ-point phonons, permittivity and Born charges with their ground state (13 atoms, 60 k-points, further k-points of its own for the field's response): 38 s on 4 vCPUs (AMD EPYC 9R45).", "pydefect, finite-size charge corrections, 17 runs: 2 to 3 s each on 4 vCPUs (AMD EPYC), summing to 38 s.", "Its runs, timed or not, include those on the perfect crystal, and the semilocal search for the defect's structures."]}}